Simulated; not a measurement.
{"formula": "CuAgGa", "space_group": "C2/m", "property": "orbital make-up of the electronic states", "method": {"name": "r²SCAN, with Löwdin's projections of the states", "program": "our DFT code", "known_error": "In our tests on 61 crystals, our DFT code and VASP agreed within 0.05 eV on a centre and 1 point on a share nine times in ten, but another choice of orbitals often changes a share by 10 to 60% of itself, and typically moves a centre by 0.1 eV, or by 0.3 for an early metal's d and 0.7 for a metal's p."}, "notes": ["Our DFT code projects the states on free atoms' orbitals, made orthogonal by Löwdin's method, and our own script averages over energy, so counts and shares are approximate.", "A shell's centre is the mean energy of the middle 80% of its filled states, over all its element's atoms, and its marks are the means around their 10% and 90% points. Its count includes its share of the bonds, so a formally empty shell has one too.", "Energies are from the Fermi level, and states are counted down to −12 eV, or −17 for Ga 4s and Ga 4p. A shell may have gaps between its marks, so its centre is a mean and needn't be a level. Weight in a distant band can pull a mark far out, and the centre too.", "Densities of states are of both spins, and are converged to about 5%, except beside narrow peaks and in dips. Those at the Fermi level are averaged over about 0.1 eV, so beside a steep edge they take in its tail.", "The rest of the states lies in shells that aren't named, such as most elements' outer s, or in no orbital, as between the atoms. Most metals' empty p shells aren't projected on, so their neighbours' counts and shares take in part of that weight."], "values": {"filled_shells": {"Cu 3d": {"electrons_per_atom": 9.7, "centre_eV": -3.42, "lower_mark_eV": -4.7, "upper_mark_eV": -2.5}, "Ag 4d": {"electrons_per_atom": 9.8, "centre_eV": -5.19, "lower_mark_eV": -6.3, "upper_mark_eV": -3.7}, "Ga 4s": {"electrons_per_atom": 1.3, "centre_eV": -6.56, "lower_mark_eV": -9.7, "upper_mark_eV": -1.2}, "Ga 4p": {"electrons_per_atom": 2.6, "centre_eV": -3.76, "lower_mark_eV": -7.6, "upper_mark_eV": -0.6}}, "states_at_the_fermi_level_per_eV_per_atom": 0.24, "mean_states_per_eV_per_atom_in_ranges_from_the_fermi_level": {"−1.5 to 0 eV": 0.31, "−0.3 to 0 eV": 0.25, "0 to 0.3 eV": 0.24, "0 to 1.5 eV": 0.25}, "shares_at_the_fermi_level_percent": {"Ga 4p": 51, "Cu 3d": 11, "Ga 4s": 11, "Ag 4d": 7, "the rest": 21}, "states_at_the_fermi_level_per_eV_per_atom_of_its_element": {"Cu 3d": 0.08, "Ag 4d": 0.047, "Ga 4s": 0.078, "Ga 4p": 0.36}}, "structure": {"cell": {"a": 8.681, "b": 2.963, "c": 7.086, "beta": 98.43}, "sites": [["Cu", "4i", 0.1359, 0, 0.4267], ["Ag", "4i", 0.3479, 0, 0.8928], ["Ga", "4i", 0.402, 0, 0.2917]], "relaxed_in": "r²SCAN", "starting_structure": "a calculated one from the Alexandria database"}, "ground_state": {"method": "r²SCAN", "program": "our DFT code", "energy_above_hull_meV_per_atom": 56, "magnetic_order": "none"}, "notes_on_the_results": {"notes": ["Within 1.5 eV of the Fermi level the density of states, per eV and atom and averaged over about 0.1 eV, is highest (0.39) at −1.40 eV. Within 1.5 eV of the Fermi level it is lowest (0.21) at +1.45 eV."]}, "run_times": {"this_property": ["Our DFT code, r²SCAN single point with density of states (6 atoms, 845 k-points, 5,290-point k-mesh for the density of states): 31 s on 16 vCPUs (AMD EPYC)."]}}